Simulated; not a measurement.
{"formula": "RbNbB2O6", "space_group": "Pmn2_1", "property": "elastic stiffness", "method": {"name": "r²SCAN, from the stresses under strains of about 1% with the atoms relaxed, at 0 K", "program": "dft", "known_error": "In our tests of r²SCAN on semiconductors and insulators without moments, the bulk modulus was typically 6% from the measured one (167 crystals), and the shear modulus 4%, mostly too high (57)."}, "notes": ["The constants are the independent ones, in Voigt's notation, with x along a and y in the plane of a and b.", "The first three moduli are a polycrystal's, as Hill's means of Reuss's and Voigt's bounds, and they give the sound speeds and the Debye temperature. The hydrostatic bulk modulus is a single crystal's, in the limit of zero pressure. The minimum conductivity is Cahill's estimate of what vibrations alone would carry in the same solid fully disordered, at high temperature, and isn't the crystal's.", "An elastically stable crystal can still have unstable vibrations.", "The remaining notes are on the crystal's structure and ground state.", "In a wide-gap oxide of Ti, V, Nb, Ta, Mo or W, the gap in r²SCAN is typically 0 to 15% below the measured edge of absorption, by our tests."], "caution": "Some of these results are doubtful; see the notes after them.", "values": {"bulk_modulus_GPa": 48.9, "shear_modulus_GPa": 26.8, "young_modulus_GPa": 67.9, "poisson_ratio": 0.27, "elastically_stable": true, "elastic_constants_GPa": {"C11": 141, "C12": 24.5, "C13": 23.7, "C22": 99.9, "C23": 27.3, "C33": 66.1, "C44": 13.9, "C55": 69.5, "C66": 9.1}, "density_g_per_cm3": 3.49, "hydrostatic_bulk_modulus_GPa": 47.0, "bulk_modulus_bounds_GPa": [47.0, 50.9], "shear_modulus_bounds_GPa": [19.5, 34.0], "universal_anisotropy_index": 3.8, "bulk_over_shear_modulus": 1.83, "young_moduli_along_x_y_z_GPa": [130, 87.0, 56.5], "linear_compressibilities_along_x_y_z_per_TPa": [4.17, 5.93, 11.2], "longitudinal_sound_speed_km_per_s": 4.92, "transverse_sound_speed_km_per_s": 2.77, "mean_sound_speed_km_per_s": 3.08, "debye_temperature_K": 380, "minimum_lattice_thermal_conductivity_W_per_m_K": 1.0}, "structure": {"cell": {"a": 7.482, "b": 3.971, "c": 9.471}, "sites": [["Rb", "2a", 0, 0.0467, 0], ["Nb", "2a", 0, 0.3229, 0.3962], ["B", "4b", 0.1652, 0.5172, 0.6837], ["O", "2a", 0, 0.5483, 0.7515], ["O", "2a", 0, 0.8714, 0.3972], ["O", "4b", 0.1811, 0.3862, 0.5525], ["O", "4b", 0.1906, 0.368, 0.2555]], "relaxed_in": "r²SCAN", "starting_structure": "a calculated one from the Materials Cloud three-dimensional crystals database, as copied in the data set Massive Atomic Diversity"}, "ground_state": {"method": "r²SCAN", "program": "dft", "energy_above_hull_meV_per_atom": 0, "magnetic_order": "none"}, "notes_on_the_results": {"notes": ["The crystal is so anisotropic that its polycrystal's shear modulus, and what follows from that, is only a rough guide."]}, "run_times": {"this_property": ["r²SCAN relaxation in a fixed cell for the elastic constants, 7 runs (20 atoms, 72 k-points): from 12 s (3 steps) to 38 s (8 steps) on 16 vCPUs (AMD EPYC), summing to 3.2 min."]}}